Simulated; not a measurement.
{"formula": "Sr2AgNpO6", "space_group": "C2/m", "property": "Mössbauer parameters", "of": {"nucleus": "237Np"}, "method": {"name": "r²SCAN", "program": "dft", "known_error": "In our tests its isomer shifts missed 6 measured ones by 6 mm/s on average, of a range of 92."}, "notes": ["The parameters are for atoms at rest. They are calculated with harder PAW data than usual. Velocities are for the γ ray of 59.54 keV. The coupling is eQVzz, for the ground level's tabulated quadrupole moment Q of +3886 mb (Stone, IAEA, INDC(NDS)-0833, 2021).", "The isomer shift is against NpAl₂, from the density at the nucleus by a straight line that is fitted to the measured shifts of 6 sites. So few sites, of which only one is in a metal, make the known error itself unsure. The one of Np(VI) was missed by 16 mm/s when it was left out of the fit. We haven't compared this nucleus's calculated couplings with measured ones.", "Spin–orbit coupling is left out, which can move the gradients at and beside Np. In our tests it moved some heavy elements' by next to nothing, and Bi's in Bi₂Se₃ by over half.", "The gradients are those of the magnetic state, whose order, uneven filling of the orbitals or slight distortion can give a site a gradient or an asymmetry that the structure's symmetry forbids.", "The line was fitted to shifts from −57 to +35 mm/s, so one outside that range may be further off.", "The remaining notes are on the crystal's structure and ground state.", "A partly filled 5f shell has several states in r²SCAN, and a calculation can end in one that is up to 0.1 eV per atom above the lowest, with another gap and another ranking of the magnetic orders.", "The ground state's moments on neptunium are the spins alone, without the orbital moments that spin–orbit coupling brings. The real moments on neptunium, and their order, may be quite different, or they may vanish.", "r²SCAN puts the filled 5f levels of neptunium too high and the empty ones too low, so the real gap may be much wider than r²SCAN's, as it was by 1.5 to 2 eV in our tests of three dioxides.", "r²SCAN can choose the wrong magnetic order, or give one to a crystal that really has none."], "structure": {"cell": {"a": 10.745, "b": 5.763, "c": 5.822, "beta": 123.21}, "sites": [["Ag", "2a", 0, 0, 0], ["Sr", "4i", 0.2518, 0, 0.7241], ["Np", "2d", 0, 0.5, 0.5], ["O", "4i", 0.292, 0, 0.1837], ["O", "8j", 0.0635, 0.2506, 0.3183]], "relaxed_in": "r²SCAN", "starting_structure": "a calculated one from the Alexandria database"}, "values": {"sites": {"Np": {"isomer_shift_mm_per_s": -61, "quadrupole_coupling_mm_per_s": null}}}, "ground_state": {"method": "r²SCAN", "program": "dft", "energy_above_hull_meV_per_atom": 48, "magnetic_order": "antiferromagnetic"}, "notes_on_the_results": {"notes": ["At Np the calculation gives a quadrupole coupling eQVzz of −51.58 mm/s, from Vzz = −26.4 at 86° to its shortest bond (to O) and η = 0.85, with Vzz in 10²¹ V/m².", "No quadrupole coupling is given as a value, since the f shell may be partly filled, and this calculation can't be relied on for which of its orbitals are filled.", "No hyperfine field is given, since at Np it usually comes mostly from the 5f electrons' orbital moment, which needs spin–orbit coupling."]}, "run_times": {"this_property": ["r²SCAN single point with electric field gradients (20 atoms, 150 k-points, spin-polarised, 800 eV cutoff): 2.5 min on 16 vCPUs (Intel Xeon)."]}}